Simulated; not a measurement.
{"formula": "NiCoCrO4", "space_group": "P4_122", "property": "a calculation that gave no result", "of": {"calculation": "magnetocrystalline anisotropy", "settings": {"functional": "r2SCAN", "self-consistent": false}}, "method": {"name": "magnetocrystalline anisotropy, for the crystal as relaxed in r²SCAN+U (U = 2.4 eV on Ni, 2.3 eV on Co and 1 eV on Cr)", "program": "dft"}, "notes": ["The remaining notes are on the crystal's structure and ground state.", "In our tests on oxides, the gap in r²SCAN with a U missed measured ones by 0.5 eV on average, and was about as often too wide as too narrow.", "r²SCAN+U can choose the wrong magnetic order, or give one to a crystal that really has none."], "structure": {"cell": {"a": 5.816, "c": 8.346}, "sites": [["Ni", "4a", 0, 0.251, 0], ["Co", "4c", 0.2453, 0.2453, 0.375], ["Cr", "4b", 0.5, 0.249, 0], ["O", "8d", 0.0134, 0.2574, 0.7544], ["O", "8d", 0.2591, 0.4886, 0.9872]], "relaxed_in": "r²SCAN+U (U = 2.4 eV on Ni, 2.3 eV on Co and 1 eV on Cr)", "starting_structure": "a calculated one from the Open Quantum Materials Database"}, "ground_state": {"method": "r²SCAN+U", "program": "dft", "energy_above_hull_meV_per_atom": 22, "magnetic_order": "ferrimagnetic"}, "notes_on_the_results": {"notes": ["The anisotropy is not settled, since the spins' response to spin–orbit coupling comes out unstable. An unstable response may be the method's fault, or the calculated collinear order may be no minimum."]}, "run_times": {"this_calculation": ["r²SCAN single point with force-theorem magnetic anisotropy, stopped by an error, 3 runs (28 atoms, 64 k-points, spin-polarised): 96 s to 3.2 min each on 16 vCPUs (AMD EPYC), summing to 7.0 min."]}}